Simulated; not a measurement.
{"formula": "LuAl2", "space_group": "Fd-3m", "property": "surface energy and work function", "of": {"face": "(1 1 0)", "termination": "half a plane of Al, with LuAl at 1.36 Å beneath it as cut"}, "method": {"name": "r²SCAN on a slab", "program": "dft", "known_error": "In our r²SCAN tests, work functions were 0.2 eV too low on average and up to 0.7 (37 faces of 16 crystals), and five elements' mean surface energies within 21% of measurement; compounds' are untested."}, "notes": ["The surface stress is rough: in our test on one face of a metal, it went from 0.8 to 1.9 N/m with the mesh and the thickness.", "The cut leaves half of one plane on each side, and a face that ends in a whole plane can have very different values.", "The cut breaks 33.4 Lu–Al (3.19 Å), 14.3 Al–Al (2.72 Å) and 4.8 Lu–Lu (3.34 Å) bonds per nm², for the two new faces together.", "The slab is bare and stoichiometric. A learned potential (PET-OMat) chose its cut and starting positions, from which r²SCAN relaxed it. A reconstruction may have been missed, and no other thickness was tried."], "caution": "The crystal's structure or ground state is in some doubt; see the notes after the results.", "structure": {"origin_choice": 2, "cell": {"a": 7.703}, "sites": [["Lu", "8a", 0.125, 0.125, 0.125], ["Al", "16d", 0.5, 0.5, 0.5]], "relaxed_in": "r²SCAN", "starting_structure": "a calculated one from the Materials Project", "slab": {"atoms": 30, "thickness_A": 13.6, "surface_cell": {"a": 5.45, "b": 7.7, "gamma": 90.0}}}, "values": {"surface_energy_J_per_m2": 1.51, "work_function_eV": 4.06, "tensile_surface_stress_averaged_over_directions_N_per_m": 0.8, "outer_atoms_move_out_from_slab_middle_A": {"Al": -0.15}}, "ground_state": {"method": "r²SCAN", "program": "dft", "energy_above_hull_meV_per_atom": 0, "magnetic_order": "none"}, "notes_on_the_results": {"notes": ["Another cut of this face gives 1.58 J/m², as the mean of its two sides.", "The remaining notes are on the crystal's structure and ground state.", "Learned potentials relaxed some other structures of this formula and put them higher, and DFT didn't calculate them, so one may still be lower."]}, "run_times": {"this_property": ["The learned potential PET-OMat, first guess at the structure, which DFT may not use (6 atoms): 8 s on 4 vCPUs (Intel Xeon).", "The learned potential PET-OMat, screening and relaxations of candidate slabs, 3 runs (at most 112 atoms): from 35 s (1 face) to 2.0 min (7 faces) on 16 vCPUs (AMD EPYC), summing to 3.3 min.", "r²SCAN relaxation in a fixed cell, 6 runs (cell with vacuum): from 20 s (24 atoms, 49 k-points, 4 steps) to 87 s (48 atoms, 28 k-points, 5 steps) on 16 vCPUs (AMD EPYC), summing to 4.4 min.", "r²SCAN single point, 8 runs: from 18 s (24 atoms, 100 k-points, cell with vacuum) to 1.8 min (48 atoms, 60 k-points, cell with vacuum) on 16 vCPUs, summing to 6.3 min.", "r²SCAN single point, 3 runs (6 atoms): from 29 s (1,500 k-points) to 41 s (1,920 k-points) on 4 vCPUs (AMD EPYC), summing to 1.7 min.", "Together these used 3.8 vCPU-hours.", "These runs were for 6 cuts of its faces together."]}}